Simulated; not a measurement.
{"formula": "Ca2MnGaS5", "space_group": "Cmc2_1", "property": "refractive index and optical absorption", "method": {"name": "r²SCAN by independent particles, moved to HSE06's gap, without excitons, local fields, phonons or spin–orbit coupling", "program": "dft", "known_error": "We have no test on magnets, and in our tests on 54 other crystals with direct gaps over 1.2 eV, it missed the refractive index measured below the gap by 3% on average."}, "notes": ["HSE06 can hold up moments and open a false gap in a compound that is really a metal, as many with one d electron or a mixed valence are.", "The onsets share the error of HSE06's gap. In our tests on 44 magnetic insulators of 3d metals, HSE06 missed the measured gap, mostly an edge of absorption, by 0.7 eV on average, and was usually too wide.", "The remaining notes are on the crystal's structure and ground state.", "r²SCAN can choose the wrong magnetic order, or give one to a crystal that really has none."], "caution": "Some of these results are doubtful; see the notes after them.", "structure": {"cell": {"a": 3.682, "b": 17.258, "c": 11.84}, "sites": [["Ca", "4a", 0, 0.1012, 0], ["Ca", "4a", 0, 0.1214, 0.3445], ["Mn", "4a", 0, 0.2275, 0.6116], ["Ga", "4a", 0, 0.4301, 0.2042], ["S", "4a", 0, 0.054, 0.5923], ["S", "4a", 0, 0.2713, 0.977], ["S", "4a", 0, 0.2986, 0.2399], ["S", "4a", 0, 0.365, 0.6639], ["S", "4a", 0, 0.4891, 0.3711]], "relaxed_in": "r²SCAN", "starting_structure": "a calculated one from the Alexandria database"}, "values": {"refractive_index_at_long_wavelengths": 2.61, "electronic_permittivity": 6.82, "refractive_index_at_589_nm": 2.12, "refractive_index_at_589_nm_by_polarisation": {"along a": 1.89, "along b": 2.5, "along c": 2.27}, "birefringence_at_long_wavelengths": 0.427, "birefringence_at_589_nm": 0.611, "abbe_number": null, "onset_of_direct_absorption_at_1_per_μm_eV": 1.42, "onset_above_band_gap_eV": 0.73, "onset_of_direct_absorption_at_10_per_μm_eV": 1.71, "direct_absorption_at_589_nm_per_μm": 17, "efficiency_of_an_ideal_solar_cell_0.5_μm_thick_by_direct_absorption_percent": 15.6}, "ground_state": {"method": "r²SCAN", "program": "dft", "energy_above_hull_meV_per_atom": 70, "magnetic_order": "antiferromagnetic"}, "notes_on_the_results": {"notes": ["Every transition is moved up by 0.62 eV, which makes the least direct gap 0.83 eV, as in HSE06. The band gap in HSE06 is 0.69 eV, and without phonons nothing is absorbed between the two.", "The transition across r²SCAN's least direct gap is forbidden or nearly so: its Kane energy 2|p|²/m is under 0.01 eV. No transition at that point up to 3.0 eV higher has a mean Kane energy of 1 eV.", "Direct absorption that is under 1 per μm, but can still matter in a thick piece, begins at the least direct gap of 0.83 eV.", "Some polarisation reaches 1 per μm at 0.86 eV, and each has done so by 1.63 eV. But they don't all reach it at once until 2.15 eV. By axis, it is first reached at 1.07 eV along a, 2.14 eV along b and 1.62 eV along c.", "Up to 8 eV, the mean ε₂, smoothed by 0.1 eV, has peaks of 4.3 at 2.0 eV, 2.2 at 3.1 eV, 5.4 at 4.6 eV and 7.6 at 6.7 eV.", "Light of 589 nm lies above the direct gap, so the index there is the real part of a complex one, which we haven't tested and which can change fast with the wavelength. The mean index doesn't rise from 656 nm to 486, where it is 2.85 and 2.52, so it has no Abbe number.", "Sunlight (AM1.5G) offers 60.8 mA/cm² above the band gap of 0.69 eV, of which a film 500 nm thick on a mirror, with no reflection at its front, absorbs 41.4 by direct transitions. With only the radiative loss of a perfect absorber with that gap, a film's efficiency would be 15.6%. That is as uncertain as the absorption near the edge.", "The shift exceeds the gap that it corrects, so the strength of the absorption near the edge is uncertain. Where that absorption is strong, the index is uncertain too, even at long wavelengths. In a magnet one shift for all transitions is crude, and those within an ion's own shell, which colour many such crystals, are missing. Its magnetic order, with its orbitals, has less symmetry than the given structure, and so adds to any difference between polarisations. Domains, or warmth, would average that part out.", "The order of its spins splits polarisations that the given structure makes alike, so the spread of the onsets is unsure, and the birefringence may owe something to that order.", "The remaining notes are on the crystal's structure and ground state.", "Calculated moments can open a gap as narrow as this crystal's in one that is really a metal, as r²SCAN's do in TaSe₂, though a real gap may also be wider."]}, "run_times": {"this_property": ["HSE06 single point with band energies, 3 runs (36 atoms, 12 k-points, spin-polarised): from 73 s (bands at 6 k-points) to 1.8 min (bands at 5 k-points) on 32 vCPUs (AMD EPYC), summing to 4.2 min.", "PBEsol+U single point, 2 runs (36 atoms, 4 k-points, spin-polarised): 17 to 22 s each on 4 vCPUs (AMD EPYC).", "PBEsol+U search for the lowest filling of the orbitals (36 atoms, 4 k-points, spin-polarised, light settings): 53 s on 4 vCPUs (AMD EPYC).", "r²SCAN single point with independent-particle optics (36 atoms, 120 k-points, 60-point k-mesh for the optics, 359 bands, k·p interpolation between the k-points, spin-polarised): 6.4 min on 16 vCPUs (AMD EPYC).", "r²SCAN single point with independent-particle optics (36 atoms, 120 k-points, 1 k-point for the optics, 104 empty bands, spin-polarised): 3.7 min on 16 vCPUs (AMD EPYC).", "Together these used 5.0 vCPU-hours."]}}